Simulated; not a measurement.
{"formula": "Zr3Co2PtAl3", "space_group": "P-62m", "property": "plasma frequency and Fermi velocity", "method": {"name": "r²SCAN", "program": "The DFT code and BoltzTraP2 26.3.1", "known_error": "In our tests on 28 metals, its plasma frequencies missed the measured ones by 13% in the median and were mostly too high, most of all in the magnets Fe and FeSn, at 1.7 and 2.6 times the measured."}, "notes": ["BoltzTraP2 interpolated the bands from 180 irreducible k-points. The sums over the Fermi surface are at 300 K, without spin–orbit coupling. The plasma frequency is Drude's, unscreened. All electrons are taken to have one mean free path λ, which isn't calculated. Correlations that make electrons heavier are left out.", "These are the figures of the magnetic order that is given, and can change much with that order.", "The remaining notes are on the crystal's structure and ground state.", "r²SCAN puts the magnetic metals Cr, Fe and Co too low in energy beside many of their compounds, so one that has been made can seem unstable, most of all where that element is among its competing phases.", "r²SCAN can give a metal moments that are too large, or that the real one lacks, and can choose the wrong order."], "structure": {"cell": {"a": 7.068, "c": 3.441}, "sites": [["Zr", "3f", 0.4091, 0, 0], ["Co", "2d", "1/3", "2/3", 0.5], ["Pt", "1a", 0, 0, 0], ["Al", "3g", 0.7352, 0, 0.5]], "relaxed_in": "r²SCAN", "starting_structure": "a calculated one from the Open Quantum Materials Database"}, "values": {"plasma_frequency_eV": 2.7, "rms_fermi_velocity_1e5_m_per_s": 3.12, "resistivity_times_mean_free_path_1e-16_ohm_m2": 21.8, "lowest_plasma_frequency_eV": 1.8, "highest_plasma_frequency_eV": 3.93, "resistivity_times_mean_free_path_along_best_axis_1e-16_ohm_m2": 11.0, "resistivity_times_mean_free_path_along_worst_axis_1e-16_ohm_m2": 43.0}, "ground_state": {"method": "r²SCAN", "program": "dft", "energy_above_hull_meV_per_atom": 19, "magnetic_order": "antiferromagnetic"}, "notes_on_the_results": {"notes": ["The plasma frequency is 1.80 eV in the ab plane and 3.93 along c, with a root mean square of 2.70. On their own k-mesh, these sums have 0.47 states per eV and atom at the Fermi level.", "The resistivity times λ is 43.0 × 10⁻¹⁶ Ω m² in the ab plane and 11.0 along c, with a harmonic mean of 21.8."]}, "run_times": {"this_property": ["r²SCAN single point with band energies, 3 runs (9 atoms, 686 k-points, spin-polarised): from 17 s (bands at 72 k-points) to 35 s (bands at 320 k-points) on 16 vCPUs (AMD EPYC), summing to 72 s.", "BoltzTraP2, band interpolation and Boltzmann transport, 2 runs (9 atoms, 10 bands): 4 s (72 irreducible k-points) and 4 s (180 irreducible k-points) on 4 vCPUs (AMD EPYC).", "Together these used 20 vCPU-minutes."]}}